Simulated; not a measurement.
{"formula": "Pd2TiGe", "space_group": "I4/mmm", "property": "plasma frequency and Fermi velocity", "method": {"name": "r²SCAN", "program": "The DFT code and BoltzTraP2 26.3.1", "known_error": "In our tests on 28 metals, its plasma frequencies missed the measured ones by 13% in the median and were mostly too high, most of all in the magnets Fe and FeSn, at 1.7 and 2.6 times the measured."}, "notes": ["BoltzTraP2 interpolated the bands from 5517 irreducible k-points. The sums over the Fermi surface are at 300 K, without spin–orbit coupling. The plasma frequency is Drude's, unscreened. All electrons are taken to have one mean free path λ, which isn't calculated. Correlations that make electrons heavier are left out."], "structure": {"cell": {"a": 3.917, "c": 7.789}, "sites": [["Pd", "4d", 0, 0.5, 0.25], ["Ti", "2a", 0, 0, 0], ["Ge", "2b", 0, 0, 0.5]], "relaxed_in": "r²SCAN", "starting_structure": "a calculated one from the Alexandria database"}, "values": {"plasma_frequency_eV": 1.94, "rms_fermi_velocity_1e5_m_per_s": 2.9, "resistivity_times_mean_free_path_1e-16_ohm_m2": 40.3, "lowest_plasma_frequency_eV": 1.93, "highest_plasma_frequency_eV": 1.95, "resistivity_times_mean_free_path_along_best_axis_1e-16_ohm_m2": 39.5, "resistivity_times_mean_free_path_along_worst_axis_1e-16_ohm_m2": 42.1}, "ground_state": {"method": "r²SCAN", "program": "dft", "energy_above_hull_meV_per_atom": 81, "magnetic_order": "none"}, "notes_on_the_results": {"notes": ["The plasma frequency is 1.95 eV in the ab plane and 1.93 along c, with a root mean square of 1.94. On their own k-mesh, these sums have 0.26 states per eV and atom at the Fermi level.", "The resistivity times λ is 39.5 × 10⁻¹⁶ Ω m² in the ab plane and 42.1 along c, with a harmonic mean of 40.3."]}, "run_times": {"this_property": ["r²SCAN single point with band energies, 7 runs (4 atoms, 800 k-points): from 14 s (bands at 114 k-points) to 23 s (bands at 320 k-points) on 4 vCPUs (Intel Xeon), summing to 2.2 min.", "r²SCAN single point with band energies, 4 runs (4 atoms, 800 k-points): from 6 s to 16 s (both of those: bands at 1,839 k-points) on 16 vCPUs, summing to 38 s.", "BoltzTraP2, band interpolation and Boltzmann transport, 4 runs (4 atoms, 4 bands): from 5 s (301 irreducible k-points) to 29 s (2,041 irreducible k-points) on 4 vCPUs (Intel Xeon), summing to 47 s.", "BoltzTraP2, band interpolation and Boltzmann transport (4 atoms, 5 bands, 5,517 irreducible k-points): 2.3 min on 32 vCPUs (Intel Xeon).", "Together these used 97 vCPU-minutes."]}}